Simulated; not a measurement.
{"formula": "SrYRh6B4", "space_group": "Pmmm", "property": "electric field gradients and quadrupole couplings", "method": {"name": "r²SCAN", "program": "dft", "known_error": "In our tests on 74 crystals, none a known magnet or with a U, 83 quadrupole couplings lay typically 10% from the measured ones, but small ones can be far off, and in four salts with nearly degenerate d orbitals Fe's Mössbauer splittings were mostly 1.6 to 3 times too large."}, "notes": ["The gradients are for atoms at rest. Vzz is the tensor's principal value of largest size. A coupling is the size of eQVzz/h, for the isotope's tabulated quadrupole moment Q (Stone, IAEA, INDC(NDS)-0833, 2021). A site's number counts its element's sites in the structure's order.", "The gradients are those of the magnetic state, whose order, uneven filling of the orbitals or slight distortion can give a site a gradient or an asymmetry that the structure's symmetry forbids. Where it makes a site's atoms differ, the largest is given. An NQR line leaves out the hyperfine field of that order, which would split it."], "caution": "Some of these results are doubtful; see the notes after them.", "values": {"sites": {"Sr": {"Vzz_1e21_V_per_m2": 17.8, "asymmetry": 0.07, "isotope": "87Sr", "quadrupole_coupling_size_MHz": 131, "highest_NQR_line_MHz": 21.8}, "Y": {"Vzz_1e21_V_per_m2": 11.7, "asymmetry": 0.14}, "Rh1": {"Vzz_1e21_V_per_m2": 4.94, "asymmetry": 0.09}, "Rh2": {"Vzz_1e21_V_per_m2": 1.37, "asymmetry": 0.53}, "Rh3": {"Vzz_1e21_V_per_m2": 2.75, "asymmetry": 0.64}, "B1": {"Vzz_1e21_V_per_m2": -0.1, "asymmetry": 0.22, "Vzz_axis": "along b", "isotope": "11B", "quadrupole_coupling_size_MHz": 0.097, "highest_NQR_line_MHz": 0.049}, "B2": {"Vzz_1e21_V_per_m2": -0.15, "asymmetry": 0.95, "Vzz_axis": "along c", "isotope": "11B", "quadrupole_coupling_size_MHz": 0.15, "highest_NQR_line_MHz": 0.085}}}, "structure": {"cell": {"a": 2.948, "b": 5.585, "c": 9.67}, "sites": [["Sr", "1a", 0, 0, 0], ["Y", "1g", 0, 0.5, 0.5], ["Rh", "1d", 0.5, 0, 0.5], ["Rh", "1f", 0.5, 0.5, 0], ["Rh", "4v", 0.5, 0.2551, 0.2574], ["B", "2q", 0, 0, 0.3325], ["B", "2r", 0, 0.5, 0.166]], "relaxed_in": "r²SCAN", "starting_structure": "a calculated one, made by putting other elements into a structure from the Materials Project or the Crystallography Open Database and relaxing it with the learned potential PET-OMat"}, "ground_state": {"method": "r²SCAN", "program": "dft", "energy_above_hull_meV_per_atom": 22, "magnetic_order": "ferromagnetic", "kind_of_order_is_decided_in_this_method": false}, "notes_on_the_results": {"notes": ["By Löwdin's projections, B1's p orbital along the axis of Vzz holds 0.86 electrons, and the two across it 0.82 each on average; B2's p orbital along the axis of Vzz holds 0.86 electrons, and the two across it 0.82 each on average. These counts move charge from anions to cations, so they compare only between sites with like neighbours, and to about 0.03 electron. In our tests an imbalance of under 0.2 electron followed the gradient poorly.", "At Sr, Y, Rh1, Rh2 and Rh3, a coarser mesh of k-points may change the gradient by up to a quarter, or by 0.04 × 10²¹ V/m² where it is small.", "Where the asymmetry is near 1, Vzz's sign and axis say little.", "The remaining notes are on the crystal's structure and ground state.", "The magnetic order is undecided, since no order with opposed spins was tried. DFT often gives a metal weak moments that the real one lacks, so this one's may not be real."]}, "run_times": {"this_property": ["r²SCAN single point with electric field gradients, 2 runs (12 atoms, spin-polarised): 36 s (546 k-points) and 62 s (1,190 k-points) on 16 vCPUs (AMD EPYC).", "r²SCAN single point (12 atoms, 546 k-points, spin-polarised): 42 s on 16 vCPUs (AMD EPYC).", "Together these used 37 vCPU-minutes."]}}